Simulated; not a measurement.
{"formula": "Cs2BaZnBi2", "space_group": "Pmc2_1", "property": "electric field gradients and quadrupole couplings", "method": {"name": "r²SCAN+rVV10", "program": "dft", "known_error": "In our tests on 74 crystals, 83 quadrupole couplings of various elements lay typically 10% from the measured ones, and within 25% four times in five, though small ones can be far off."}, "notes": ["The gradients are for atoms at rest. Vzz is the tensor's principal value of largest size. A coupling is the size of eQVzz/h, for the isotope's tabulated quadrupole moment Q (Stone, IAEA, INDC(NDS)-0833, 2021, and for Bi arXiv:2503.19488). A site's number counts its element's sites in the structure's order. The gradients are calculated with harder PAW data than usual, which can change the gradients at elements other than Bi by about a tenth.", "Spin–orbit coupling is left out, which can move the gradients at and beside Bi. In our tests it moved some heavy elements' by next to nothing, and Bi's in Bi₂Se₃ by over half."], "caution": "Some of these results are doubtful; see the notes after them.", "structure": {"cell": {"a": 4.899, "b": 10.44, "c": 9.711}, "sites": [["Cs", "2a", 0, 0.1605, 0], ["Cs", "2b", 0.5, 0.0877, 0.3227], ["Ba", "2a", 0, 0.4825, 0.369], ["Zn", "2b", 0.5, 0.3374, 0.633], ["Bi", "2a", 0, 0.202, 0.615], ["Bi", "2b", 0.5, 0.4019, 0.1144]], "relaxed_in": "r²SCAN+rVV10", "starting_structure": "a calculated one from the Alexandria database"}, "values": {"sites": {"Cs1": {"Vzz_1e21_V_per_m2": 6.3, "asymmetry": 0.81, "isotope": "133Cs", "quadrupole_coupling_size_MHz": 0.523, "highest_NQR_line_MHz": 0.104}, "Cs2": {"Vzz_1e21_V_per_m2": -7.95, "asymmetry": 0.5, "isotope": "133Cs", "quadrupole_coupling_size_MHz": 0.659, "highest_NQR_line_MHz": 0.138}, "Ba": {"Vzz_1e21_V_per_m2": 11.4, "asymmetry": 0.19, "isotope": "137Ba", "quadrupole_coupling_size_MHz": 64.9, "highest_NQR_line_MHz": 32.7}, "Zn": {"Vzz_1e21_V_per_m2": 9.75, "asymmetry": 0.11, "isotope": "67Zn", "quadrupole_coupling_size_MHz": 28.8, "highest_NQR_line_MHz": 8.61}, "Bi1": {"Vzz_1e21_V_per_m2": 39.3, "asymmetry": 0.66, "Vzz_axis": "along a", "isotope": "209Bi", "quadrupole_coupling_size_MHz": 401, "highest_NQR_line_MHz": 64.4}, "Bi2": {"Vzz_1e21_V_per_m2": 44.3, "asymmetry": 0.77, "Vzz_axis": "towards a neighbouring Zn", "isotope": "209Bi", "quadrupole_coupling_size_MHz": 452, "highest_NQR_line_MHz": 71.6}}}, "ground_state": {"method": "r²SCAN+rVV10", "program": "dft", "energy_above_hull_meV_per_atom": 49, "magnetic_order": "none"}, "notes_on_the_results": {"notes": ["By Löwdin's projections, Bi1's p orbital along the axis of Vzz holds 1.31 electrons, and the two across it 1.38 each on average; Bi2's p orbital along the axis of Vzz holds 1.25 electrons, and the two across it 1.38 each on average. These counts move charge from anions to cations, so they compare only between sites with like neighbours, and to about 0.03 electron. In our tests an imbalance of under 0.2 electron followed the gradient poorly.", "At Cs1, Cs2, Ba and Zn, a coarser mesh of k-points may change the gradient by up to a quarter, or by 0.04 × 10²¹ V/m² where it is small.", "Where the asymmetry is near 1, Vzz's sign and axis say little.", "The remaining notes are on the crystal's structure and ground state.", "The ground state's bands, in r²SCAN+rVV10, touch or overlap only slightly, and that functional can close a real gap."]}, "run_times": {"this_property": ["r²SCAN+rVV10 single point with electric field gradients, 2 runs (12 atoms, 800 eV cutoff): 2.5 min (400 k-points) and 5.4 min (200 k-points) on 16 vCPUs (Intel Xeon).", "r²SCAN+rVV10 single point (12 atoms, 200 k-points): 20 s on 16 vCPUs (AMD EPYC).", "Together these used 2.2 vCPU-hours."]}}